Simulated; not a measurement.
{"formula": "Ba3MnSn2O9", "space_group": "P-3m1", "property": "dielectric response", "method": {"name": "r²SCAN+U (U = 1.7 eV on Mn) finite displacements for the vibrations and the Born charges, by forces and Berry phases, and HSE06 perturbation theory for the electronic permittivity, at 0 K, in its magnetic order and averaged over that order's domains", "program": "dft", "known_error": "In our tests of this method on magnetic insulators in which HSE06 gave a value, most of them with a U, the electronic permittivity was typically 5% from the measured one (12 crystals, whose mean errors reached 10%), and the static one typically 7% (15, many measured at room temperature, whose mean errors reached 21%)."}, "notes": ["Perturbation theory here doesn't take r²SCAN with spin, so the electronic permittivity is HSE06's, on the same structure.", "The indices and the reflectance, at normal incidence, hold well below the gap and above the vibrations, and the polarisability is by Clausius and Mossotti's relation. A single permittivity is a mean over directions, and the single index and the reflectance follow from the mean electronic permittivity. The principal indices are listed lowest first, and the birefringence is their spread.", "Tensors have x along a and y in the plane of a and b, and a Born tensor is that of the atom at its site's listed position, with a row for each direction of the field. An element's sites are numbered in the structure's order.", "The listed frequencies are harmonic, at Γ and transverse, with each degenerate set given once. Stability away from Γ wasn't calculated.", "The values leave out spin–orbit coupling.", "The remaining notes are on the crystal's structure and ground state.", "In our tests on oxides, the gap in r²SCAN with a U missed measured ones by 0.5 eV on average, and was about as often too wide as too narrow.", "r²SCAN+U can choose the wrong magnetic order, or give one to a crystal that really has none."], "caution": "Some of these results are doubtful; see the notes after them.", "values": {"static_permittivity": 22.2, "electronic_permittivity": 5.07, "ionic_permittivity": 17.1, "refractive_index": 2.25, "principal_refractive_indices": [2.238, 2.257, 2.257], "birefringence": 0.019, "reflectance_below_the_gap": 0.148, "electronic_polarisability_Å3_per_formula_unit": 27.5, "static_permittivity_tensor": [[23.8, 0, 0], [0, 23.8, 0], [0, 0, 18.9]], "electronic_permittivity_tensor": [[5.09, 0, 0], [0, 5.09, 0], [0, 0, 5.01]], "born_charges_e": [{"site": "Ba1", "mean": 2.79, "tensor": [[2.58, 0, 0], [0, 2.58, 0], [0, 0, 3.21]]}, {"site": "Ba2", "mean": 2.73, "tensor": [[2.84, 0, 0], [0, 2.84, 0], [0, 0, 2.51]]}, {"site": "Mn", "mean": 4.7, "tensor": [[4.99, 0, 0], [0, 4.99, 0], [0, 0, 4.13]]}, {"site": "Sn", "mean": 5.15, "tensor": [[5.1, 0, 0], [0, 5.1, 0], [0, 0, 5.27]]}, {"site": "O1", "mean": -2.47, "tensor": [[-2.07, 0, 0], [0, -2.64, -0.43], [0, -0.84, -2.71]]}, {"site": "O2", "mean": -2.64, "tensor": [[-3.25, 0.89, -1.21], [0.89, -2.21, 0.7], [-0.99, 0.57, -2.46]]}], "infrared_active_frequencies_cm-1": [111, 120, 151, 153, 185, 238, 250, 262, 313, 321, 345, 404, 427, 547, 593, 751], "permittivity_that_each_adds": [0.17, 0.24, 1.27, 0.68, 0.35, 8.39, 2.4, 0.2, 0.79, 0.86, 0.22, 0.01, 0.26, 0.58, 0.67, 0.01], "other_optical_frequencies_cm-1": [116, 119, 170, 179, 182, 251, 252, 260, 355, 394, 499, 693], "highest_polar_longitudinal_frequency_cm-1": 760}, "structure": {"cell": {"a": 5.736, "c": 7.024}, "sites": [["Ba", "1a", 0, 0, 0], ["Ba", "2d", "1/3", "2/3", 0.337], ["Mn", "1b", 0, 0, 0.5], ["Sn", "2d", "1/3", "2/3", 0.8272], ["O", "3e", 0.5, 0, 0], ["O", "6i", 0.1606, 0.8394, 0.6597]], "relaxed_in": "r²SCAN+U (U = 1.7 eV on Mn)", "starting_structure": "a calculated one from the Alexandria database"}, "ground_state": {"method": "r²SCAN+U", "program": "dft", "energy_above_hull_meV_per_atom": 49, "magnetic_order": "antiferromagnetic"}, "notes_on_the_results": {"notes": ["Of the 17.1 that the ions add to the mean permittivity, 8.39 comes from the vibration at 238 cm⁻¹ (kinetic energy 73% O and 27% Sn) and 2.40 from that at 250 cm⁻¹ (58% O and 35% Sn). The lowest vibration that adds 0.1 or more is at 111 cm⁻¹ (94% Ba), and adds 0.17. The polar vibrations' mean frequency, weighted by what each adds and taken over inverse squares, is 225 cm⁻¹.", "The lowest optical vibration's kinetic energy is 94% Ba, and the highest one's 97% O.", "Where the gap without exact exchange is narrow or closed, as it is here, HSE06's electronic permittivity can be far off.", "The structure's symmetry forbids piezoelectricity.", "For comparison, the crystal was relaxed again and calculated wholly in PBEsol, with a U of 3.9 eV on Mn. Its volume there is 0.9% smaller. Its gap on the k-mesh is then 0.72 eV. That gives a mean electronic permittivity of 6.55 and a static one of 24.7, with the lowest vibration at 106 cm⁻¹. That relaxation, and any run in PBEsol with phonons or Berry phases, count in this record's times, but not in its values."]}, "run_times": {"this_property": ["r²SCAN+U finite-difference Γ-point phonons with their ground state (30 atoms, 72 k-points, spin-polarised): 12 min on 16 vCPUs (AMD EPYC).", "r²SCAN+U single point with Berry-phase polarisation, 28 runs (30 atoms, 168 k-points, spin-polarised): 19 s to 4.1 min each on 16 vCPUs, summing to 44 min.", "HSE06 single point (30 atoms, 18 k-points, spin-polarised): 34 s on 16 vCPUs (AMD EPYC).", "HSE06 DFPT permittivity and Born charges with their ground state (30 atoms, 18 k-points, further k-points of its own for the field's response, spin-polarised): 24 min on 32 vCPUs (Intel Xeon).", "PBEsol+U single point (30 atoms, 24 k-points, spin-polarised): 25 s on 4 vCPUs (AMD EPYC).", "PBEsol+U single point, 2 runs (30 atoms, spin-polarised): 28 s (128 k-points) and 30 s (96 k-points) on 16 vCPUs (AMD EPYC).", "PBEsol+U relaxation (30 atoms, 48 k-points, spin-polarised, 5 steps): 19 s on 16 vCPUs (AMD EPYC).", "PBEsol+U single point with band energies, 3 runs (30 atoms, 96 k-points, spin-polarised): from 28 s (bands at 35 k-points) to 49 s (bands at 118 k-points) on 16 vCPUs (AMD EPYC), summing to 2.0 min.", "PBEsol+U DFPT Γ-point phonons, permittivity and Born charges with their ground state (30 atoms, 72 k-points, further k-points of its own for the field's response, spin-polarised): 4.9 min on 16 vCPUs (AMD EPYC).", "Together these used 30 vCPU-hours."]}}